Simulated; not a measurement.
{"formula": "C28H16Cd2N4O8", "space_group": "P-1", "property": "band gap under pressure", "method": {"name": "r²SCAN+rVV10, from cells of slightly less and more volume with the shape and atoms relaxed, at 0 K", "program": "dft", "known_error": "In our tests of r²SCAN on nine mostly stiff crystals without moments, the gap's dE/d ln V was on average 1.0 eV from the measured one and its dE/dP 7 meV per GPa, though a soft crystal's error per GPa can be many times that."}, "notes": ["The remaining notes are on the crystal's structure and ground state.", "The gap in r²SCAN+rVV10 is typically 20 to 30% too narrow, by our tests."], "caution": "Some of these results are doubtful; see the notes after them.", "values": {"gap_slope_with_pressure_meV_per_GPa": -92.0, "gap_slope_with_log_volume_eV": 1.18, "least_direct_gap_slope_with_log_volume_eV": 0.57, "hydrostatic_bulk_modulus_GPa": 12.8}, "structure": {"cell": {"a": 7.612, "b": 9.493, "c": 9.902, "alpha": 102.28, "beta": 74.65, "gamma": 67.2}, "sites": [["N", "2i", 0.0823, 0.1822, 0.1285], ["N", "2i", 0.2766, 0.0321, 0.2249], ["H", "2i", -0.0025, 0.0255, 0.2293], ["H", "2i", 0.1103, 0.2724, 0.8908], ["H", "2i", 0.1699, 0.5686, 0.169], ["H", "2i", 0.3188, 0.7236, 0.7225], ["H", "2i", 0.3084, 0.5199, 0.5125], ["H", "2i", 0.2656, 0.2964, 0.0556], ["H", "2i", 0.3978, 0.4343, 0.2149], ["H", "2i", 0.4925, 0.889, 0.8194], ["Cd", "2i", 0.3496, 0.9289, 0.3968], ["C", "2i", 0.0341, 0.6275, 0.4714], ["C", "2i", 0.0456, 0.6919, 0.0367], ["C", "2i", 0.0819, 0.7586, 0.4382], ["C", "2i", 0.0851, 0.7359, 0.9112], ["C", "2i", 0.1048, 0.0724, 0.1988], ["C", "2i", 0.1415, 0.3831, 0.5367], ["C", "2i", 0.1725, 0.5104, 0.5081], ["C", "2i", 0.2082, 0.6004, 0.0706], ["C", "2i", 0.2866, 0.6919, 0.8222], ["C", "2i", 0.2487, 0.2128, 0.1098], ["C", "2i", 0.3083, 0.2622, 0.5676], ["C", "2i", 0.3666, 0.1198, 0.1706], ["C", "2i", 0.4136, 0.5507, 0.9822], ["C", "2i", 0.4474, 0.6009, 0.8585], ["O", "2i", 0.0463, 0.1306, 0.5885], ["O", "2i", 0.254, 0.7451, 0.4366], ["O", "2i", 0.3105, 0.2914, 0.696], ["O", "2i", 0.4549, 0.1391, 0.4546]], "relaxed_in": "r²SCAN+rVV10", "starting_structure": "a measured one from the Crystallography Open Database"}, "ground_state": {"method": "r²SCAN+rVV10", "program": "dft", "energy_above_hull_meV_per_atom": 205, "band_gap_eV": 2.81, "magnetic_order": "none"}, "notes_on_the_results": {"notes": ["With 2% less and more volume (steps of 0.02 in ln V), and the shape and atoms relaxed, the pressure changes by +0.29 and −0.22 GPa, which is a bulk modulus of 12.8 GPa. Each 1% of volume changes a by 0.06%, b by 0.18% and c by 0.40%, and the angles too.", "The r²SCAN+rVV10 gap changes by −25 meV when squeezed and by +22 meV when stretched, so dE/d ln V is 1.18 eV and dE/dP is −92.0 meV per GPa.", "The least direct gap changes by −11 meV when squeezed and by +12 meV when stretched, so its dE/d ln V is 0.57 eV and its dE/dP is −44.5 meV per GPa.", "A slope of under 1 eV in the volume is within the method's error, so even its sign is unsure.", "The remaining notes are on the crystal's structure and ground state.", "The crystal's relaxation moved far from the starting structure.", "Its volume ends 9% smaller than in the measured structure from which it began."]}, "run_times": {"this_property": ["r²SCAN+rVV10 relaxation in a fixed cell, 11 runs (58 atoms, 80 k-points): from 46 s (6 steps) to 2.5 min (8 steps) on 16 vCPUs, summing to 14 min.", "r²SCAN+rVV10 single point with band energies, 3 runs (58 atoms, 3×3×3 k-mesh, bands at 65 k-points): 16 to 31 s each on 16 vCPUs, summing to 64 s.", "Together these used 3.9 vCPU-hours."]}}